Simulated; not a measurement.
{"formula": "YPtAg", "space_group": "P-1", "property": "relaxed structure and formation energy", "method": {"name": "r²SCAN", "program": "our DFT code", "known_error": "On alloys and other crystals with few anions or none in our tests, it missed measured formation enthalpies by 0.05 eV per atom and volumes by 1.5% on average. Its competing phases and elements may have used any of our builds. Put on one zero, their energies agreed within 0.13 meV per atom in nine of ten, but about one magnetic run in fifty ended in another state."}, "notes": ["A learned potential took the relaxation's first steps, and DFT finished it. No distortion of lower symmetry was looked for, except any that an order of spins or orbitals brings, so the crystal may be unstable against one.", "The values with spin–orbit coupling rest on a further run, with no atom moved. All the others leave it out. In our tests on six compounds, our DFT code and VASP differed by 0.01 eV per atom on average in the coupling's effect on the formation energy.", "The hull is built from a list of measured and predicted phases of these elements, in the same method. Most of those were relaxed by a learned potential and then loosely by DFT, which in a few left the potential's cell as it was.", "In our tests the cohesive energies of 22 transition metals missed by 0.4 eV per atom on average, and a compound carries its elements' errors in proportion.", "The states at the Fermi level are averaged over about 0.1 eV.", "The formation energy is relative to hcp Y (ferromagnetic in r²SCAN, unlike the real metal; the moments lower that metal by about 40 meV per Y atom), fcc Pt and fcc Ag.", "Our list of phases has no other structure of this formula, so none was compared."], "structure": {"cell": {"a": 5.079, "b": 5.191, "c": 5.458, "alpha": 77.61, "beta": 86.54, "gamma": 60.97}, "sites": [["Y", "2i", 0.1918, 0.0871, 0.2104], ["Pt", "2i", 0.1496, 0.2532, 0.6868], ["Ag", "2i", 0.4759, 0.5911, 0.7318]], "relaxed_in": "r²SCAN", "before_relaxation": {"source": "a calculated one from the Alexandria database", "space_group": "P-1", "cell": {"a": 5.111, "b": 5.235, "c": 5.498, "alpha": 77.83, "beta": 87.08, "gamma": 60.91}, "sites": [["Y", "2i", 0.1946, 0.0848, 0.2109], ["Pt", "2i", 0.1458, 0.2533, 0.6872], ["Ag", "2i", 0.4724, 0.5938, 0.7313]]}}, "values": {"formation_energy_eV_per_atom": -0.81, "energy_above_hull_meV_per_atom": 91, "cohesive_energy_eV_per_atom": 5.03, "band_gap_eV": 0.0, "states_at_fermi_level_per_eV_per_atom": 0.42, "unenhanced_sommerfeld_coefficient_mJ_per_K2_per_mol_of_atoms": 0.99, "density_g_per_cm3": 10.61, "volume_Å3_per_atom": 20.45, "magnetic_order": "none", "formation_energy_with_spin_orbit_eV_per_atom": -0.783, "band_gap_with_spin_orbit_eV": 0.0, "states_at_fermi_level_with_spin_orbit_per_eV_per_atom": 0.38, "dimensions_of_bonding": 3, "is_polar": false, "nearest_neighbours_Å": {"Pt–Pt": 2.72, "Y–Pt": 2.79, "Ag–Ag": 2.84}, "neighbours": {"Y": "5 Pt at 2.79 to 3.16 Å, 4 Ag at 2.96 to 3.25 Å and 2 Y at 3.61 and 3.63 Å", "Pt": "1 Pt at 2.72 Å, 5 Y at 2.79 to 3.16 Å and 4 Ag at 2.96 to 3.11 Å", "Ag": "2 Ag at 2.84 and 2.86 Å, 4 Y at 2.96 to 3.25 Å and 4 Pt at 2.96 to 3.11 Å"}, "lowest_mixture_of_other_formulas": [{"formula": "YPt", "space_group": "Pnma", "share_of_atoms": 0.667, "formation_energy_eV_per_atom": -1.351, "structure_is_from": "the Materials Project"}, {"formula": "Ag", "share_of_atoms": 0.333}], "energy_above_that_mixture_meV_per_atom": 91}, "notes_on_the_results": {"notes": ["No lower state came from starting with parallel or opposed spins."]}, "run_times": {"relaxation_and_ground_state": ["The learned potential PET-MAD, first guess at the structure, which DFT may not use (6 atoms): 12 s on 4 vCPUs (Intel Xeon).", "Our DFT code, r²SCAN single point, 6 runs (6 atoms): from 9 s (96 k-points, spin-polarised) to 16 s (336 k-points, light settings) on 4 vCPUs, summing to 79 s.", "Our DFT code, r²SCAN single point, 9 runs: from 6 s (6 atoms, 294 k-points, spin-polarised, light settings) to 30 s (12 atoms, 168 k-points, spin-polarised, light settings) on 16 vCPUs, summing to 2.7 min.", "Our DFT code, r²SCAN relaxation (6 atoms, 336 k-points, 7 steps): 31 s on 16 vCPUs (Intel Xeon).", "Our DFT code, r²SCAN single point with band energies (6 atoms, 384 k-points, bands at 962 k-points): 28 s on 16 vCPUs (Intel Xeon).", "Our DFT code, r²SCAN single point with density of states (6 atoms, 180 k-points, 1,440-point k-mesh for the density of states): 12 s on 16 vCPUs (Intel Xeon).", "Our DFT code, r²SCAN+SOC single point with density of states (6 atoms, 180 k-points, 1,440-point k-mesh for the density of states): 27 s on 16 vCPUs (AMD EPYC).", "Together these used 75 vCPU-minutes."]}}